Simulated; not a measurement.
{"formula": "CsAg2Sc3Se6", "space_group": "C2/m", "property": "effective masses", "method": {"name": "r²SCAN+rVV10 without spin–orbit coupling or phonons, as the bare bands' conductivity masses, averaged over each edge's carriers at 300 K", "program": "The DFT code and BoltzTraP2 26.3.1", "known_error": "In our tests against HSE06 with spin–orbit coupling, r²SCAN's mean masses were 8% off for the electrons of 12 semiconductors and 13% off for the holes of nine, which were mostly too light."}, "notes": ["A carrier's mass is the harmonic mean over directions.", "The distance to the next band is the least at one k-point, among the states within 0.1 eV of the edge.", "Coordinates of k are in the reciprocal axes of the conventional cell.", "The remaining notes are on the crystal's structure and ground state.", "r²SCAN+rVV10 puts Cu's and Ag's filled d levels too high, so such a compound's gap is typically 0.6 to 1.1 eV too narrow, and can close."], "values": {"electron_mass_mₑ": 0.71, "electron_masses_by_direction_mₑ": {"at 12° from a": 0.57, "along b": 0.62, "at 12° from the normal to the ab plane": 1.2}, "electron_density_of_states_mass_mₑ": 1.6, "effective_density_of_conduction_states_at_300_K_per_cm3": 5.3e+19, "conduction_bottom_at": "zone-boundary point k = (0.5, 0.5, 0)", "distance_to_the_next_conduction_band_eV": 0.35, "hole_mass_mₑ": 0.54, "hole_masses_by_direction_mₑ": {"along b": 0.3, "at 15° from a": 0.68, "at 15° from the normal to the ab plane": 1.4}, "hole_density_of_states_mass_mₑ": 0.74, "effective_density_of_valence_states_at_300_K_per_cm3": 1.6e+19, "valence_top_at": "Γ", "distance_to_the_next_valence_band_eV": 0.01}, "structure": {"cell": {"a": 16.432, "b": 3.926, "c": 10.2, "beta": 110.6}, "sites": [["Cs", "2a", 0, 0, 0], ["Ag", "4i", 0.3033, 0, 0.0821], ["Sc", "2c", 0, 0, 0.5], ["Sc", "4i", 0.285, 0, 0.3627], ["Se", "4i", 0.1479, 0, 0.448], ["Se", "4i", 0.2973, 0, 0.8253], ["Se", "4i", 0.4378, 0, 0.3092]], "relaxed_in": "r²SCAN+rVV10", "starting_structure": "a calculated one, made by putting other elements into a structure from the Materials Project or the Crystallography Open Database and relaxing it with the learned potential PET-OMat"}, "ground_state": {"method": "r²SCAN+rVV10", "program": "dft", "energy_above_hull_meV_per_atom": 21, "magnetic_order": "none"}, "run_times": {"this_property": ["r²SCAN+rVV10 single point with band energies, 6 runs (12 atoms, 36 k-points): from 6 s (bands at 56 k-points) to 29 s (bands at 261 k-points) on 16 vCPUs, summing to 1.8 min.", "BoltzTraP2, band interpolation and Boltzmann transport (12 atoms, 5 bands, 728 irreducible k-points): 23 s on 4 vCPUs (AMD EPYC).", "Together these used 30 vCPU-minutes."]}}